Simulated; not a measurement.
{"formula": "CsTi3F9", "space_group": "C2/m", "property": "orbital make-up of the electronic states", "method": {"name": "r²SCAN+U (U = 1.4 eV on Ti), with Löwdin's projections of the states", "program": "our DFT code", "known_error": "In our tests on eleven compounds of Cr to Ni, VASP's U, which acts on other orbitals than our DFT code's, gave the d states 1 to 9 points more of the valence edge, in one made the lowest empty state another band's, and moved the d states' centre up by up to 0.4 eV and the anion's p down by up to 0.6 in the five where those were compared, while another choice of orbitals often changes a share by 10 to 60% of itself."}, "notes": ["Our DFT code projects the states on free atoms' orbitals, made orthogonal by Löwdin's method, and our own script averages over energy, so counts and shares are approximate.", "A shell's centre is the mean energy of the middle 80% of its filled states, over all its element's atoms, and its marks are the means around their 10% and 90% points. Its count includes its share of the bonds, so a formally empty shell has one too.", "What a shell has below the lowest energy that is counted, as in the 2s bands of N, O and F, is left out, so its count can be short.", "Energies are from the Fermi level, and states are counted down to −12 eV, or −17 for Cs 5p. A shell may have gaps between its marks, so its centre is a mean and needn't be a level. Weight in a distant band can pull a mark far out, and the centre too.", "The U lowers the filled states of the shell that it acts on and raises the empty ones, so these figures depend on its size.", "Densities of states are of both spins, and are converged to about 5%, except beside narrow peaks and in dips. Those at the Fermi level are averaged over about 0.1 eV, so beside a steep edge they take in its tail.", "The empty d shell of Cs isn't projected on, though those of Ca, Sr and Ba are. So the other atoms' figures take in part of that weight, and can read up to about a fifth higher than they would beside one of those three.", "The rest of the states lies in shells that aren't named, such as most elements' outer s, or in no orbital, as between the atoms. Most metals' empty p shells aren't projected on, so their neighbours' counts and shares take in part of that weight.", "These states are calculated without spin–orbit coupling, which would split Cs 5p.", "The remaining notes are on the crystal's structure and ground state.", "r²SCAN+U can choose the wrong magnetic order, or give one to a crystal that really has none.", "A U can give moments to a compound with one d electron that really has none, as it does the metal SrVO₃, and VO₂, whose ions really pair.", "With a U, an order of the d orbitals can distort a crystal far more than it really does."], "caution": "The crystal's structure or ground state is in some doubt; see the notes after the results.", "values": {"filled_shells": {"Cs 5p": {"electrons_per_atom": 6.0, "centre_eV": -10.23, "lower_mark_eV": -10.6, "upper_mark_eV": -9.4}, "Ti 3d": {"electrons_per_atom": 2.1, "centre_eV": -3.84, "lower_mark_eV": -8.6, "upper_mark_eV": -0.4}, "F 2p": {"electrons_per_atom": 5.6, "centre_eV": -7.43, "lower_mark_eV": -8.7, "upper_mark_eV": -6.5}}, "states_at_the_fermi_level_per_eV_per_atom": 0.23, "mean_states_per_eV_per_atom_in_ranges_from_the_fermi_level": {"−1.5 to 0 eV": 0.2, "−0.3 to 0 eV": 0.18, "0 to 0.3 eV": 0.26, "0 to 1.5 eV": 0.26}, "shares_at_the_fermi_level_percent": {"Ti 3d": 92, "F 2p": 7, "the rest": 1}, "states_at_the_fermi_level_per_eV_per_atom_of_its_element": {"Ti 3d": 0.93, "F 2p": 0.025}}, "structure": {"cell": {"a": 7.711, "b": 13.311, "c": 3.964, "beta": 90.96}, "sites": [["Cs", "2a", 0, 0, 0], ["Ti", "2d", 0, 0.5, 0.5], ["Ti", "4f", 0.25, 0.25, 0.5], ["F", "2b", 0, 0.5, 0], ["F", "4e", 0.25, 0.25, 0], ["F", "4h", 0, 0.2027, 0.5], ["F", "8j", 0.2005, 0.3992, 0.5067]], "relaxed_in": "r²SCAN+U (U = 1.4 eV on Ti)", "starting_structure": "a calculated one from the Alexandria database"}, "ground_state": {"method": "r²SCAN+U", "program": "our DFT code", "energy_above_hull_meV_per_atom": 4, "magnetic_order": "ferromagnetic", "kind_of_order_is_decided_in_this_method": false}, "notes_on_the_results": {"notes": ["Within 1.5 eV of the Fermi level the density of states, per eV and atom and averaged over about 0.1 eV, is highest (0.51) at −1.40 eV. It stays above half of that from −1.53 to −0.98 eV, which reaches beyond those 1.5 eV. Unaveraged, it is under 0.002, as in a gap or a very light band, from about −0.93 to −0.63 eV.", "The remaining notes are on the crystal's structure and ground state.", "The crystal's relaxation began in space group P6/mmm with 13 atoms in the primitive cell, and didn't keep that symmetry.", "The magnetic order is undecided, since the lowest states are too close to rank with confidence.", "The electrons with a U may settle in several states, and this is the lowest that a search found in this cell.", "The ground state's Fermi level lies about 0.6 eV above a gap of about 0.3 eV, with 1 electron between them for every 13 atoms.", "The crystal comes out as a metal with its U, which suits insulators: a U favours moments, and an order of charges or orbitals that would open a gap can be missed."]}, "run_times": {"this_property": ["Our DFT code, r²SCAN+U single point with density of states (13 atoms, 324 k-points, 1,700-point k-mesh for the density of states, spin-polarised): 76 s on 16 vCPUs (AMD EPYC)."]}}